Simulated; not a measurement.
{"property": "core-level binding energies and their shifts (XPS)", "surface": "amorphous InGaZnO₄ with 6.9 OH per nm²", "species": "SiH2(NHtBu)2 (bis(tert-butylamino)silane), adsorbed whole. Its Si is bonded to 1 O of the surface; 1 of its N is bonded to 1 Ga of the surface. Within the slab 1 Ga–O bond opened.", "structure_from": "r²SCAN+rVV10 in our DFT code relaxed it, after a search with a learned potential. It's the lowest structure found in which the adsorbate stays whole, and its reactions, which may lead lower, weren't searched for. In that functional it lies at -1.69 eV from the clean slab and the free adsorbate.", "series": ["Core levels after adsorption of the disubstituted silanes, SiH2X2, on amorphous InGaZnO₄ with 6.9 OH per nm², changing the group X", "Core levels after adsorption of SiH2(NHtBu)2 on hydroxylated amorphous oxides, changing the oxide"], "slab": "The slab was cut from a glass that the learned potential PET-MAD-S 1.6 quenched from the melt, and that r²SCAN+rVV10 relaxed to zero stress. Its lower part is held, and carries three split water molecules. That potential placed the water, and annealed the slab, and r²SCAN+rVV10 then chose among several forms. The cell holds 2 copies of that patch, and the counts and areas in its description are for one. Here its cell has 110 O, 24 Zn, 24 In, 24 Ga, 50 H, Si, 8 C and 2 N in all, on 2.33 nm², which makes 0.43 of the added species per nm². This is one patch of 1.2 nm² of one glass, whose sites differ from each other and from other patches'. The clean face is metastable, as a rearranged form of a slab of 105 atoms lies about 0.4 eV lower in r²SCAN+rVV10.", "definition": "A binding energy is the energy that takes one electron out of that atom's core shell, with the other electrons relaxed and the nuclei held, as in the main line of an X-ray photoelectron spectrum (XPS). It counts from the clean face's vacuum level, with the substrate's own lines held where they are on the clean face, as spectra are aligned in practice. A measured spectrum counts from the sample's Fermi level, and so lies several eV lower, so it's the distances between the lines here, the substrate's included, that compare with one. A shift is this line less the other, so that a positive one is a higher binding energy. Its initial-state part is the change in the depth of the shell's Kohn–Sham level without a hole, and its final-state part is the rest, which is negative where the hole is better screened. Satellites, multiplets and vibrations are left out.", "method": "Plane-wave PAW DFT in VASP 6.6.1, in r²SCAN, HSE06 and PBEsol, all on that one structure, with a cutoff of 450 eV, real-space projectors, Gaussian smearing of 0.05 eV, the Γ point, and the Coulomb kernel cut off across the vacuum. The PAW files are O, Zn, In_d, Ga_d, H, Si_GW, C and N_GW. Each energy is the difference of two self-consistent total energies, with and without the hole (ΔSCF). The hole is spherical and has no spin, and the rest of the core is frozen. The runs have no spin. The electron leaves the slab. Our own classical correction turns the thin slab, with a hole in every cell, into a thick solid with one hole. It treats the hole as a charge in a layered dielectric (after Komsa and Pasquarello, Phys. Rev. Lett. 110, 095505, 2013), whose permittivity is the slab's own answer to a field in r²SCAN. With a hole the bands' fillings are held, with few or no empty bands, so VASP's warnings of too few bands and of their order are expected. The energy is minimised until a step gains under 3 meV, or for at most 16 steps (twice, if those still gain over 30), in PBEsol from the ground state's orbitals, and then in each other functional from the last one's. That aims at the state which grows out of the ground state, though where the hole pulls an empty level down, electrons can drift into it. Charges are Bader's, from critic2, and count the hole's own. They're only a rough guide to a shift, since a hole makes its atom's basin swell, and the border between two atoms of one element moves easily. So a species' gain of Bader electrons overstates what the hole draws from the slab, most of all where its atom is bonded to the surface. A bond here is a distance within about 0.4 Å of the sum of two covalent radii.", "scale": "The calculation gives only differences, so each functional is made to match one measured line of each element, which no shift depends on: Si 2p3/2 at 107.1 eV in SiH4 gas (our estimate from the 107.3 eV that Ozaki et al., 2016 give for Si 2p, which we take for the doublet's centre); N 1s at 405.52 eV in NH3 gas (as given by Jana and Herbert, 2023); C 1s at 290.84 eV in CH4 gas (as given by Wang and Chong, 2025); O 1s at 539.9 eV in H2O gas (as given by Ozaki et al., 2016); Ga 2p3/2 at 1116.4 eV from the Fermi level in gallium (as given by the X-Ray Data Booklet), with HSE06 made to match r²SCAN on GaMe3 gas instead; In 3d5/2 at 443.9 eV from the Fermi level in indium (as given by the X-Ray Data Booklet), with HSE06 made to match r²SCAN on InMe3 gas instead; Zn 2p3/2 at 1021.8 eV from the Fermi level in zinc (as given by the X-Ray Data Booklet), with HSE06 made to match r²SCAN on ZnMe2 gas instead. ", "known_errors": "Our lab check was on OH, water and small molecules on oxides, half of them on TiO₂. r²SCAN missed 14 measured shifts between two lines of one element in one sample by 0.30 eV on average, or 11% of their mean size (HSE06 by 0.31 eV and PBEsol by 0.29 eV), and by 1.1 at most, and had the right sign in 14 of the 14 of 0.2 eV or more. It missed 4 distances between lines of unlike elements by 0.34 eV on average, or 0.16% (HSE06 by 0.26 eV and PBEsol by 0.53 eV), and by 0.5 at most. That met our own marks. It had no case like this one, with such a species on this sort of substrate, so these values' errors may be larger. The scale of Ga, In and Zn is set in a metallic crystal, and carries over to other materials less well. On such scales r²SCAN's binding energies of gases were off from measurements by -0.1 to +0.1 eV for Sn, -1.2 to -0.3 eV for Ti, -1.1 to -0.3 eV for Cr, +0.3 to +0.4 eV for Fe and +0.2 to +0.9 eV for Co (at most 0.3%), and no other element was tested. A distance between such a line and another element's has that error too, and shifts between like compounds should be surer. On the molecules by which we chose the PAW files, r²SCAN's shifts differed on average from those of all-electron PySCF, whose whole core relaxes, by 0.18 eV for Si (7%; 6 molecules; 0.11 eV in the final-state part alone), 0.04 eV for N (1%; 8 molecules; 0.02 eV in the final-state part alone), 0.05 eV for C (1%; 10 molecules; 0.03 eV in the final-state part alone), 0.03 eV for O (2%; 8 molecules; 0.05 eV in the final-state part alone), 0.04 eV for Ga (2%; 4 molecules; 0.29 eV in the final-state part alone), 0.04 eV for In (2%; 3 molecules; 0.08 eV in the final-state part alone) and 0.14 eV for Zn (6%; 3 molecules; 0.29 eV in the final-state part alone). In tests on a few insulators and semiconductors, a line moved by 0.03 eV on average and 0.16 at most with the holes twice as far apart, at the same coverage (21 holes, in PBEsol); by 0.03 eV on average and 0.10 at most with a thicker slab (9 holes, in PBEsol); by 0.01 eV on average and 0.08 at most with a finer k-mesh (15 holes, in PBEsol); by 0.03 eV on average and 0.13 at most with a cutoff of 600 eV and exact projectors (9 holes, in r²SCAN). Between our thin slabs of one compound, the distance of the substrate's own lines from each other varies by up to about 0.4 eV (0.7 in SrTiO₃). No shift of a surface species from a free molecule was checked against measurements, and such a one also has the error of the face's vacuum level. The lines are for this coverage, and include the field of the species in the other cells. In three PBEsol tests outside metals, a quarter of the coverage moved a line by 0.14 to 0.37 eV, or 14 to 27% of the species' change to the vacuum level. A line also depends on its structure: bonds 0.02 Å shorter moved one molecule's Hf 4f by 0.22 eV.", "substrate": {"about": "Its own lines are of a hole on one atom near the clean slab's middle, which is only 5 Å under its outermost atoms, moved by their initial-state shifts to the mean of that element's atoms there.", "binding_energy_eV": {"In 3d5/2": {"r²SCAN": 448.97, "HSE06": 449.05, "PBEsol": 448.82}, "Ga 2p3/2": {"r²SCAN": 1121.72, "HSE06": 1121.84, "PBEsol": 1121.49}, "Zn 2p3/2": {"r²SCAN": 1025.85, "HSE06": 1025.97, "PBEsol": 1025.75}, "O 1s": {"r²SCAN": 534.55, "HSE06": 534.54, "PBEsol": 534.64}}, "standard_deviation_of_those_atoms'_levels_in_r²SCAN_eV": {"In": 0.35, "Ga": 0.36, "Zn": 0.21, "O": 0.43}, "electronic_permittivity_in_the_slab's_middle_in_r²SCAN": 4.0, "change_of_the_vacuum_level_from_the_clean_face's_in_r²SCAN_eV": -0.08}, "lines": [{"line": "Si 2p3/2", "atom": "Si1", "which_is": "Si in SiH2(NHtBu)2, bonded to 2 H and 2 N, and to O of the surface", "atoms_like_it_with_itself": 1, "bond_lengths_ang": {"H": [1.54, 1.55], "N": [1.72, 1.95], "surface O": [1.71]}, "height_over_the_clean_face's_outermost_heavy_atom_ang": 1.1, "binding_energy_eV": {"r²SCAN": 105.47, "HSE06": 105.55, "PBEsol": 105.38}, "shifts": [{"from": "free SiH2(NHtBu)2's Si bonded to 2 H and 2 N", "eV": {"r²SCAN": -0.8, "HSE06": -0.76, "PBEsol": -0.83}, "initial-state_part_in_r²SCAN_eV": 0.45, "final-state_part_in_r²SCAN_eV": -1.25}], "in_r²SCAN": {"bader_charge_without_and_with_the_hole_e": [2.97, 2.56], "species'_gain_of_bader_electrons_with_the_hole": 0.31, "correction_for_the_hole's_images_already_included_eV": 1.82}}, {"line": "N 1s", "atom": "N2", "which_is": "N in SiH2(NHtBu)2, bonded to H, C and Si, and to Ga of the surface", "atoms_like_it_with_itself": 1, "bond_lengths_ang": {"H": [1.02], "C": [1.52], "Si": [1.95], "surface Ga": [1.98]}, "height_over_the_clean_face's_outermost_heavy_atom_ang": 0.8, "binding_energy_eV": {"r²SCAN": 403.64, "HSE06": 403.72, "PBEsol": 403.71}, "shifts": [{"from": "free SiH2(NHtBu)2's N bonded to H, C and Si", "eV": {"r²SCAN": 0.1, "HSE06": 0.18, "PBEsol": 0.06}, "initial-state_part_in_r²SCAN_eV": 1.49, "final-state_part_in_r²SCAN_eV": -1.39}], "in_r²SCAN": {"bader_charge_without_and_with_the_hole_e": [-1.42, -1.32], "species'_gain_of_bader_electrons_with_the_hole": 0.27, "correction_for_the_hole's_images_already_included_eV": 1.79}}, {"line": "C 1s", "atom": "C3", "which_is": "C in SiH2(NHtBu)2, bonded to N and 3 C", "atoms_like_it_with_itself": 1, "bond_lengths_ang": {"N": [1.47], "C": [1.53, 1.53, 1.53]}, "height_over_the_clean_face's_outermost_heavy_atom_ang": 3.3, "binding_energy_eV": {"r²SCAN": 290.53, "HSE06": 290.6, "PBEsol": 290.64}, "shifts": [{"from": "free SiH2(NHtBu)2's C bonded to N and 3 C", "eV": {"r²SCAN": -0.9, "HSE06": -0.88, "PBEsol": -0.9}, "initial-state_part_in_r²SCAN_eV": -0.17, "final-state_part_in_r²SCAN_eV": -0.73}], "in_r²SCAN": {"bader_charge_without_and_with_the_hole_e": [0.45, -0.69], "species'_gain_of_bader_electrons_with_the_hole": 0.11, "correction_for_the_hole's_images_already_included_eV": 2.0}}, {"line": "C 1s", "atom": "C4", "which_is": "C in SiH2(NHtBu)2, bonded to N and 3 C", "atoms_like_it_with_itself": 1, "bond_lengths_ang": {"N": [1.52], "C": [1.53, 1.53, 1.53]}, "height_over_the_clean_face's_outermost_heavy_atom_ang": 1.6, "binding_energy_eV": {"r²SCAN": 290.96, "HSE06": 291.06, "PBEsol": 291.01}, "shifts": [{"from": "free SiH2(NHtBu)2's C bonded to N and 3 C", "eV": {"r²SCAN": -0.43, "HSE06": -0.39, "PBEsol": -0.47}, "initial-state_part_in_r²SCAN_eV": 0.54, "final-state_part_in_r²SCAN_eV": -0.97}], "in_r²SCAN": {"bader_charge_without_and_with_the_hole_e": [0.32, -0.74], "species'_gain_of_bader_electrons_with_the_hole": 0.15, "correction_for_the_hole's_images_already_included_eV": 1.85}}, {"line": "N 1s", "atom": "N5", "which_is": "N in SiH2(NHtBu)2, bonded to H, C and Si", "atoms_like_it_with_itself": 1, "bond_lengths_ang": {"H": [1.01], "C": [1.47], "Si": [1.72]}, "height_over_the_clean_face's_outermost_heavy_atom_ang": 2.6, "binding_energy_eV": {"r²SCAN": 402.45, "HSE06": 402.48, "PBEsol": 402.57}, "shifts": [{"from": "free SiH2(NHtBu)2's N bonded to H, C and Si", "eV": {"r²SCAN": -1.12, "HSE06": -1.09, "PBEsol": -1.11}, "initial-state_part_in_r²SCAN_eV": -0.17, "final-state_part_in_r²SCAN_eV": -0.95}], "in_r²SCAN": {"bader_charge_without_and_with_the_hole_e": [-1.56, -1.35], "species'_gain_of_bader_electrons_with_the_hole": 0.14, "correction_for_the_hole's_images_already_included_eV": 1.94}}, {"line": "C 1s", "atom": "C6", "which_is": "C in SiH2(NHtBu)2, bonded to 3 H and C", "atoms_like_it_with_itself": 6, "bond_lengths_ang": {"H": [1.09, 1.09, 1.09], "C": [1.53]}, "height_over_the_clean_face's_outermost_heavy_atom_ang": 4.5, "binding_energy_eV": {"r²SCAN": 289.67, "HSE06": 289.7, "PBEsol": 289.7}, "shifts": [{"from": "free SiH2(NHtBu)2's C bonded to 3 H and C", "eV": {"r²SCAN": -0.5, "HSE06": -0.48, "PBEsol": -0.48}, "initial-state_part_in_r²SCAN_eV": 0.04, "final-state_part_in_r²SCAN_eV": -0.54}], "in_r²SCAN": {"bader_charge_without_and_with_the_hole_e": [0.01, -1.07], "species'_gain_of_bader_electrons_with_the_hole": 0.09, "range_of_the_like_atoms'_initial-state_shifts_from_this_one_eV": [-0.27, 0.31], "correction_for_the_hole's_images_already_included_eV": 2.09}}, {"line": "O 1s", "atom": "O7", "which_is": "surface O bonded to Zn and Ga, and to Si of the species", "atoms_like_it_with_itself": 1, "bond_lengths_ang": {"Zn": [1.92], "Ga": [1.95], "species Si": [1.71]}, "height_over_the_clean_face's_outermost_heavy_atom_ang": -0.5, "binding_energy_eV": {"r²SCAN": 535.43, "HSE06": 535.39, "PBEsol": 535.54}, "shifts": [{"from": "the substrate's own line", "eV": {"r²SCAN": 0.88, "HSE06": 0.85, "PBEsol": 0.9}, "initial-state_part_in_r²SCAN_eV": 0.18, "final-state_part_in_r²SCAN_eV": 0.7}], "in_r²SCAN": {"bader_charge_without_and_with_the_hole_e": [-1.44, -0.87], "correction_for_the_hole's_images_already_included_eV": 1.71}}, {"line": "Ga 2p3/2", "atom": "Ga8", "which_is": "surface Ga bonded to 3 O, and to N of the species", "atoms_like_it_with_itself": 1, "bond_lengths_ang": {"O": [1.83, 1.85, 1.88], "species N": [1.98]}, "height_over_the_clean_face's_outermost_heavy_atom_ang": -1.1, "binding_energy_eV": {"r²SCAN": 1122.28, "HSE06": 1122.39, "PBEsol": 1122.06}, "shifts": [{"from": "the substrate's own line", "eV": {"r²SCAN": 0.56, "HSE06": 0.55, "PBEsol": 0.57}, "initial-state_part_in_r²SCAN_eV": 0.34, "final-state_part_in_r²SCAN_eV": 0.22}], "in_r²SCAN": {"bader_charge_without_and_with_the_hole_e": [1.84, 2.21], "correction_for_the_hole's_images_already_included_eV": 1.65}}], "agreement_of_the_functionals": {"shifts_whose_sign_they_agree_on": 7, "shifts_whose_sign_they_disagree_on": 0, "other_shifts_within_0.1_eV_of_zero_in_one_or_more": 1, "their_mean_span": "0.05 eV, or 8% of the shifts' mean size"}, "clean_face's_top_atoms'_binding_energies_in_r²SCAN_eV": ["O bonded to H, Ga and In, 2.7 Å deep: 535.99", "O bonded to H, Ga and In, 0.3 Å deep: 537.20", "Ga bonded to 4 O, 2.0 Å deep: 1121.90", "Ga bonded to 4 O, 2.5 Å deep: 1122.23", "O bonded to H and Ga, 0.0 Å deep: 536.09", "O bonded to H and Ga, 0.4 Å deep: 536.46", "O bonded to H and 2 Zn, 1.8 Å deep: 536.45", "O bonded to H, In and Zn, 0.5 Å deep: 535.83", "Ga bonded to 5 O, 1.8 Å deep: 1122.26"], "structure": {"about": "In Å, with z along the outward normal. The atoms with lines are numbered, and the rest of the species and the slab's nearest atoms follow.", "cell_ang": [[15.487, 0.0, 0.0], [-0.102, 15.035, 0.0], [0.0, 0.0, 27.0]], "atoms": ["Si1 0.00 0.00 0.00", "N2 -1.62 1.05 -0.26", "C3 1.90 0.00 2.21", "C4 -2.91 0.77 0.47", "N5 0.76 -0.53 1.45", "C6 2.20 -0.97 3.35", "O7 0.61 -0.33 -1.56", "Ga8 -1.75 1.21 -2.24", "H -0.92 -1.24 0.05", "H 0.70 1.37 0.03", "C -3.70 -0.32 -0.25", "C -2.60 0.34 1.91", "C -3.73 2.06 0.50", "H -4.57 -0.59 0.35", "H -4.07 0.03 -1.21", "H -3.09 -1.22 -0.39", "H -1.97 1.09 2.40", "H -3.54 0.26 2.47", "H -2.09 -0.61 1.94", "H -4.69 1.88 0.99", "H -3.90 2.44 -0.51", "H -3.20 2.84 1.07", "H -1.33 1.99 0.02", "C 3.14 0.11 1.31", "C 1.57 1.38 2.81", "H 3.39 -0.87 0.90", "H 2.96 0.79 0.48", "H 4.00 0.48 1.88", "H 1.33 2.09 2.02", "H 0.70 1.30 3.46", "H 2.41 1.76 3.39", "H 2.45 -1.96 2.96", "H 1.33 -1.07 4.01", "H 3.04 -0.62 3.95", "H 0.46 -1.43 1.80", "H -0.54 -2.50 -0.69", "O -3.35 1.99 -2.64", "O -0.26 2.16 -2.80", "O -1.65 -0.52 -2.98", "Zn 1.45 1.26 -2.25", "Ga -0.02 -1.61 -2.88", "H 2.09 2.96 -0.54", "H -3.35 2.28 -3.56", "O -0.18 -2.95 -1.48", "O 2.57 2.58 -1.28", "O -4.86 -0.35 -3.63", "H -6.17 2.51 -1.81", "H 4.63 2.08 -1.11", "O 1.59 -1.41 -3.87", "H 2.44 -1.27 -3.40", "Ga -3.23 -1.24 -3.61", "H 4.52 -1.33 -2.05", "Ga -0.29 4.00 -3.02", "O -2.49 1.32 -5.42", "O 5.35 1.68 -1.62", "O -3.15 -3.06 -3.18", "Ga -5.90 1.23 -3.84", "O -6.76 1.97 -2.34", "O -1.04 4.96 -1.67"]}, "run_times": ["the ground state of a slab in VASP, in PBEsol and then r²SCAN and then HSE06, with its answer to a field (243 atoms): 15,699 s on 16 vCPUs (AMD EPYC).", "a core hole of a slab in VASP, in PBEsol and then r²SCAN and then HSE06, 8 runs (243 atoms): 6,572 to 12,133 s each on 16 vCPUs (AMD EPYC, Intel Xeon)."]}